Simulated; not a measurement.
{"formula": "FrNd(SO4)2", "space_group": "P-3", "property": "relaxed structure and formation energy", "method": {"name": "r²SCAN", "program": "our DFT code", "known_error": "On compounds of trivalent lanthanides with 4f in the core in our tests, it missed measured volumes by 1.5% and five formation enthalpies by 0.1 eV per atom on average."}, "notes": ["DFT took every step of the relaxation. No distortion of lower symmetry was looked for, except any that an order of spins or orbitals brings, so the crystal may be unstable against one.", "The values with spin–orbit coupling rest on a further run, with no atom moved. All the others leave it out.", "The hull is built from a list of measured and predicted phases of these elements, in the same method. Most of those were relaxed by a learned potential and then loosely by DFT, which in a few left the potential's cell as it was.", "A label such as O1 counts that element's sites, in the structure's order.", "Our list of phases has no other structure of this formula, so none was compared.", "Nearly all the compounds of Fr from which the hull is built are copies of like elements' compounds, so a missing competing phase is likelier than usual.", "Nd is calculated as trivalent, with its 4f electrons held in the core, so their moment and levels are left out. Its PAW file is pslibrary's, regenerated with an added f projector that was set by agreement with VASP.", "Holding 4f in the core leaves false steps in formation energy from one lanthanide to the next. In our tests against measurement, and relative to La₂O₃, the sesquioxides in plain r²SCAN are bound too weakly by 0.4 eV for each Pr, 0.25 for Nd and 0.1 for Sm, and too strongly by up to 0.1 for Tb to Er and 0.2 for Tm. Gd's and Lu's, with 4f in the valence, are 0.15 and 0.2 too weak on that scale. The steps are smaller in alloys. The energy above the hull mostly cancels these steps. A frozen 4f shell overstates the lanthanides' contraction. In our r²SCAN tests against measured cells, insulators' volumes were typically 2% too large with Pr or Nd and 1 to 2% too small with Dy to Tm, against 0.5% too large with Y, La or Lu.", "Francium has no stable isotope, so this crystal is radioactive.", "The gap in r²SCAN is usually too narrow, but the 4f levels that are left out, above all Pr's and Tb's, can really lie inside a wide gap, and make the real one narrower still.", "Its values with spin–orbit coupling are our DFT code's without it, plus the changes that VASP finds in r²SCAN, since our DFT code can't add it with our PAW files that hold 4f electrons in the core."], "structure": {"cell": {"a": 5.459, "c": 8.984}, "sites": [["Fr", "1a", 0, 0, 0], ["Nd", "1b", 0, 0, 0.5], ["S", "2d", "1/3", "2/3", 0.2814], ["O", "2d", "1/3", "2/3", 0.12], ["O", "6g", 0.1201, 0.3843, 0.3404]], "relaxed_in": "r²SCAN", "before_relaxation": {"source": "a guess, made by putting other elements into another crystal's structure, with its cell estimated from like compounds, by learned potentials and a fit to DFT's volumes", "space_group": "P-3", "cell": {"a": 5.567, "c": 8.98}, "sites": [["Fr", "1a", 0, 0, 0], ["Nd", "1b", 0, 0, 0.5], ["S", "2d", "1/3", "2/3", 0.2788], ["O", "2d", "1/3", "2/3", 0.1156], ["O", "6g", 0.1389, 0.381, 0.3385]]}}, "values": {"formation_energy_eV_per_atom": -2.213, "energy_above_hull_meV_per_atom": 2, "band_gap_eV": 6.0, "gap_is_direct": true, "least_direct_gap_eV": 6.0, "density_g_per_cm3": 4.01, "volume_Å3_per_atom": 19.32, "magnetic_order_without_4f_moments": "none", "formation_energy_with_spin_orbit_eV_per_atom": -2.21, "band_gap_with_spin_orbit_eV": 5.94, "least_direct_gap_with_spin_orbit_eV": 5.94, "dimensions_of_bonding": 3, "is_polar": false, "nearest_neighbours_Å": {"S–O": 1.45, "Nd–O": 2.35, "Fr–O": 3.33}, "neighbours": {"Fr": "12 O (6 at 3.33 and 6 at 3.58 Å)", "Nd": "6 O at 2.35 Å [NdO₆ octahedron, angles 87 to 93°]", "S": "4 O (1 at 1.45 and 3 at 1.49 Å)", "O1": "1 S at 1.45 Å and 3 Fr at 3.33 Å", "O2": "1 S at 1.49 Å, 1 Nd at 2.35 Å and 1 Fr at 3.58 Å"}, "lowest_mixture_of_other_formulas": [{"formula": "Nd2(SO4)3", "space_group": "C2/c", "share_of_atoms": 0.708, "formation_energy_eV_per_atom": -2.309, "structure_is_from": "the Materials Project"}, {"formula": "Fr2SO4", "space_group": "Pnma", "share_of_atoms": 0.292, "formation_energy_eV_per_atom": -1.989, "structure_is_by_analogy": true}], "energy_above_that_mixture_meV_per_atom": 2}, "notes_on_the_results": {"notes": ["Through its 6 O, Nd shares corners with 6 S. Through its 4 O, S shares corners with 3 Nd. That count leaves out Fr.", "The formation energy is relative to bcc Fr (a calculated form, as the solid has never been made), double hcp Nd, orthorhombic S₈ and O₂ molecules.", "The relaxed crystal is itself among the listed phases, one built by analogy with a form of CsNdS₂O₈.", "No moments survive from a start with parallel spins.", "The band gap is direct, at Γ.", "In VASP's r²SCAN, the gap with spin–orbit coupling is 5.94 eV, against 6.00 eV without it."]}, "run_times": {"relaxation_and_ground_state": ["Our DFT code, r²SCAN single point, 2 runs (12 atoms): 29 s (192 k-points) and 33 s (48 k-points, spin-polarised) on 4 vCPUs (Intel Xeon).", "Our DFT code, r²SCAN relaxation (12 atoms, 48 k-points, 9 steps): 64 s on 4 vCPUs (Intel Xeon).", "Our DFT code, r²SCAN single point with band energies, 2 runs (12 atoms, 48 k-points): 13 s (bands at 3 k-points) and 27 s (bands at 52 k-points) on 4 vCPUs (Intel Xeon)."]}}